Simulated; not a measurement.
{"material": "amorphous Ta₈₇Nb₁₃ oxide", "family": "optical oxide films and glasses", "design": {"base": "Ta", "second": "Nb", "second_percent": 13, "third": null, "third_percent": 0, "fourth": null, "fourth_percent": 0}, "nominal_atomic_percent": {"Nb": 3.71, "O": 71.43, "Ta": 24.86}, "method": "One cell of this glass, which learned potentials quenched from the melt and DFT then relaxed. One cell's values scatter about the glass's. Springs kept the hot anions from pairing. So fast a quench leaves more disorder than a real glass has, and the composition may really crystallise or unmix. VASP then calculated the cells in r²SCAN+rVV10 at one k-point, without spin. A cell counts as relaxed if no force is over 0.15 eV/Å. A learned potential proposes how the ions follow a strain or a field, and directions in which it slides are pinned. That can leave one cell's modulus a fifth too high. The moduli are Voigt's averages, an upper bound. Neighbours are counted within 1.32 times the cation's usual distance to its three nearest anions, and their means are over the cations. The mean bond length averages each kind of bond's median. The formation energy is from the elements' crystals and molecules, whose runs had their own cutoff and k-meshes, with no correction. The electrons' responses are plain r²SCAN's. The spectrum is of independent electrons on a finer mesh, with the empty bands raised by HSE06's shift. Tauc's line is fitted where α is 30,000 to 200,000 per cm, and no gap is given where it ends well below the cells' lowest transitions. The index is at 633 nm, from ε∞ in a finite field, with that spectrum's dispersion.", "check_against_measurements": {"summary": "Against measurements on dense films and bulk glasses of oxides and oxynitrides, this method's mean error, and its root-mean-square error in a change, were: density 1% low and 5% (45 cases); Young's modulus 18% low and 21% (29 cases); index 1% high and 3% (34 cases); dielectric constant κ 3% low and 37% (76 cases); Tauc gap 13% low and 23% (31 cases, and 1 with no value). Over amorphous materials of all sorts, they were 1% high and 2% for 50 bond lengths, and 1% high and 13% for 53 coordination numbers. No formation energy or thermal conductivity was compared.", "properties": {"density": {"bar": "met", "least_change_taken_as_resolved": "12%"}, "Young's modulus": {"bar": "missed, with an error in a change of 21% (23% among films), against a bar of 11% and 64% for predicting no change", "least_change_taken_as_resolved": "26%"}, "refractive index": {"bar": "missed, with an error in a change of 4.1% among films, against a bar of 3.5% and 19% for predicting no change", "least_change_taken_as_resolved": "7%"}, "dielectric constant κ": {"bar": "missed, with an error in a change of 37% (45% among films), against a bar of 15% and 90% for predicting no change", "least_change_taken_as_resolved": "57%"}, "Tauc gap": {"bar": "missed, with an error in a change of 23%, against a bar of 9% and 39% for predicting no change", "least_change_taken_as_resolved": "26%"}, "mean bond length": {"bar": "missed, with an error in a change of 2.7% among films, against a bar of 2% and 22% for predicting no change", "least_change_taken_as_resolved": "4%"}, "mean coordination number": {"bar": "missed, with an error in a change of 13% (15% among films), against a bar of 10% and 69% for predicting no change", "least_change_taken_as_resolved": "17%"}}}, "atoms_in_the_cell": {"Nb": 3, "O": 70, "Ta": 25}, "density_g_per_cm3": 7.551, "youngs_modulus_gpa": 106.017, "mean_coordination": 5.821, "mean_bond_length_angstrom": 1.976, "formation_energy_ev_per_atom": -3.02, "bulk_modulus_gpa": 84.014, "shear_modulus_gpa": 41.102, "failures": [], "structure_from_the_learned_potential": {"cubic_cell_side_angstrom": 11.011, "positions_angstrom": {"Nb": [[9.653, 5.053, 3.43], [9.298, 9.068, 7.12], [2.652, 2.536, 0.802]], "O": [[3.778, 8.788, 5.786], [3.402, 10.18, 8.073], [10.436, 3.956, 9.689], [1.039, 8.606, 3.562], [8.208, 9.037, 8.66], [3.489, 0.163, 3.824], [3.824, 1.07, 1.079], [10.297, 2.267, 7.529], [1.382, 1.313, 8.492], [8.863, 3.587, 2.49], [7.547, 2.837, 8.522], [2.776, 0.909, 6.345], [5.005, 5.33, 4.988], [10.251, 7.492, 7.986], [5.437, 10.852, 5.727], [10.385, 6.184, 4.907], [6.438, 6.426, 1.635], [2.122, 6.338, 4.258], [6.835, 2.305, 0.178], [5.979, 3.922, 2.098], [1.172, 5.514, 8.38], [9.138, 6.262, 2.093], [0.172, 6.713, 10.539], [3.799, 3.05, 4.749], [1.023, 1.788, 0.301], [1.011, 2.487, 5.451], [3.027, 3.93, 7.098], [9.854, 1.022, 10.152], [8.39, 7.568, 6.195], [6.852, 4.162, 6.333], [6.268, 4.934, 10.421], [4.067, 9.015, 2.548], [8.783, 6.09, 10.194], [2.126, 3.442, 9.896], [10.585, 10.326, 1.897], [5.058, 4.342, 8.366], [4.437, 3.285, 0.004], [0.417, 4.971, 2.717], [9.037, 10.841, 4.008], [7.972, 1.573, 6.0], [4.762, 1.671, 9.017], [7.648, 5.807, 4.174], [5.674, 7.88, 4.278], [1.598, 7.832, 6.668], [1.787, 7.295, 1.331], [10.328, 8.842, 5.237], [0.875, 0.227, 4.658], [10.637, 10.553, 7.099], [6.067, 10.666, 8.206], [9.13, 4.047, 5.251], [2.173, 9.794, 0.532], [6.759, 6.273, 7.62], [2.094, 2.321, 2.64], [4.165, 6.061, 2.441], [10.69, 9.524, 10.396], [8.608, 0.988, 1.568], [7.959, 10.018, 6.205], [5.084, 8.258, 8.541], [5.017, 9.721, 10.85], [3.901, 5.817, 10.249], [2.845, 4.436, 1.362], [6.868, 1.724, 3.612], [6.312, 10.183, 3.513], [6.579, 7.528, 10.278], [8.639, 8.68, 0.85], [9.189, 5.028, 7.545], [7.546, 10.581, 10.652], [5.3, 2.158, 6.586], [2.131, 8.216, 9.241], [3.804, 6.423, 7.798]], "Ta": [[10.773, 10.087, 3.749], [7.463, 2.433, 2.025], [6.541, 9.452, 9.523], [0.757, 7.474, 5.068], [10.339, 5.9, 9.015], [4.627, 9.674, 4.322], [0.761, 1.056, 6.73], [7.347, 0.14, 4.788], [3.834, 10.192, 1.13], [5.533, 6.348, 8.974], [0.155, 2.259, 9.636], [2.109, 5.898, 2.435], [8.6, 3.013, 6.877], [2.519, 1.774, 4.415], [5.842, 6.252, 3.589], [3.261, 8.347, 7.602], [9.315, 10.627, 0.389], [4.909, 4.939, 0.891], [2.823, 4.801, 8.753], [8.04, 6.974, 0.63], [1.077, 8.355, 10.727], [4.562, 0.561, 7.423], [8.056, 5.782, 6.168], [4.802, 3.893, 6.269], [6.021, 2.961, 9.638]]}}, "structure_relaxed_by_dft": {"cubic_cell_side_angstrom": 10.92, "positions_angstrom": {"Nb": [[9.581, 4.882, 3.472], [9.041, 9.098, 7.038], [2.62, 2.525, 0.765]], "O": [[3.666, 8.654, 5.766], [3.346, 10.123, 8.027], [10.387, 3.937, 9.658], [0.936, 8.425, 3.605], [8.141, 8.981, 8.689], [3.447, 0.072, 3.538], [3.822, 1.129, 1.049], [10.265, 2.243, 7.454], [1.451, 1.258, 8.38], [8.727, 3.727, 2.204], [7.461, 2.673, 8.393], [2.812, 0.825, 6.185], [5.013, 5.269, 4.954], [9.69, 7.089, 7.553], [5.372, 10.695, 5.637], [10.133, 6.146, 5.066], [6.428, 6.391, 1.648], [2.075, 6.279, 4.398], [6.748, 2.244, 0.161], [5.902, 3.918, 2.11], [1.156, 5.518, 8.295], [9.143, 6.339, 2.141], [0.042, 6.878, 10.268], [3.843, 2.963, 4.658], [1.036, 1.679, 0.239], [1.077, 2.472, 5.369], [3.064, 3.854, 7.014], [9.73, 1.068, 9.994], [7.966, 7.791, 5.927], [7.012, 4.223, 6.231], [6.23, 4.869, 10.341], [3.858, 8.699, 2.626], [8.668, 5.908, 10.13], [2.095, 3.441, 9.789], [10.523, 10.146, 1.849], [5.125, 4.332, 8.225], [4.385, 3.3, 10.893], [0.463, 4.897, 2.829], [8.773, 10.433, 3.887], [8.094, 1.582, 5.664], [4.632, 1.74, 8.868], [7.686, 5.738, 4.233], [5.723, 7.813, 4.286], [1.465, 7.858, 6.808], [1.646, 7.194, 1.351], [10.2, 8.764, 5.292], [0.791, 0.219, 4.582], [10.514, 10.47, 7.065], [5.959, 10.57, 8.229], [9.301, 3.779, 4.95], [2.214, 9.783, 0.675], [6.947, 6.259, 7.703], [2.032, 2.324, 2.588], [4.154, 6.036, 2.499], [10.683, 9.601, 10.238], [8.657, 1.051, 1.588], [7.821, 10.21, 6.318], [5.053, 8.211, 8.515], [5.034, 9.655, 0.082], [3.884, 5.779, 10.14], [2.818, 4.443, 1.39], [6.745, 1.726, 3.528], [6.103, 10.14, 3.322], [6.518, 7.456, 10.247], [8.584, 8.658, 0.738], [9.276, 4.735, 7.408], [7.467, 10.632, 10.601], [5.442, 2.109, 6.468], [2.243, 8.141, 9.335], [3.826, 6.365, 7.696]], "Ta": [[10.624, 9.919, 3.706], [7.405, 2.434, 1.943], [6.458, 9.385, 9.598], [0.673, 7.37, 5.203], [10.188, 5.752, 8.943], [4.537, 9.444, 4.273], [0.734, 1.032, 6.65], [7.177, 0.161, 4.646], [3.835, 10.155, 1.396], [5.556, 6.308, 8.907], [0.189, 2.215, 9.49], [2.112, 5.887, 2.536], [8.475, 2.985, 6.759], [2.512, 1.723, 4.322], [5.917, 6.175, 3.581], [3.218, 8.285, 7.627], [9.255, 10.585, 0.353], [4.838, 4.938, 0.909], [2.812, 4.796, 8.641], [8.08, 6.897, 0.693], [1.087, 8.395, 10.733], [4.533, 0.553, 7.335], [8.257, 6.006, 6.237], [4.831, 3.825, 6.181], [5.955, 2.951, 9.529]]}}, "run_times": ["melt and quench on the learned potential PET-MAD-S 1.6 (with VASP's single points, to correct its pressure), 6 runs (98 atoms): 5,402 to 9,616 s each on 4 vCPUs (AMD EPYC, Intel Xeon).", "r²SCAN+rVV10 relaxation in VASP, 6 runs (98 atoms): 438 to 1,756 s each on 16 vCPUs (AMD EPYC, Intel Xeon).", "r²SCAN response to a field in VASP, 4 runs (98 atoms): 1,403 to 4,024 s each on 16 vCPUs (AMD EPYC, Intel Xeon).", "r²SCAN+rVV10 force constants in VASP, 4 runs (98 atoms): 582 to 849 s each on 16 vCPUs (AMD EPYC).", "r²SCAN+rVV10 elastic constants in VASP, 6 runs (98 atoms): 915 to 1,708 s each on 16 vCPUs (AMD EPYC, Intel Xeon).", "HSE06 levels in VASP, 4 runs (98 atoms): 262 to 431 s each on 16 vCPUs (AMD EPYC, Intel Xeon).", "r²SCAN optical spectrum in VASP, 4 runs (98 atoms): 595 to 1,477 s each on 16 vCPUs (AMD EPYC, Intel Xeon)."]}